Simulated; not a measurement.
{"formula": "RbLiPtCl6", "space_group": "P312", "property": "electric field gradients and quadrupole couplings", "method": {"name": "r²SCAN+rVV10", "program": "dft", "known_error": "In our tests on 74 crystals, 83 quadrupole couplings of various elements lay typically 10% from the measured ones, and within 25% four times in five, though small ones can be far off."}, "notes": ["The gradients are for atoms at rest. Vzz is the tensor's principal value of largest size. A coupling is the size of eQVzz/h, for the isotope's tabulated quadrupole moment Q (Stone, IAEA, INDC(NDS)-0833, 2021).", "Spin–orbit coupling is left out, which can move the gradients at and beside Pt. In our tests it moved some heavy elements' by next to nothing, and Bi's in Bi₂Se₃ by over half.", "The remaining notes are on the crystal's structure and ground state.", "In our tests on compounds of Rh, Ir, Pd, Pt or Au with oxygen or a halogen, the gap in r²SCAN+rVV10 was typically 30 to 50% narrower than HSE06's, which may itself be too wide.", "With spin–orbit coupling a gap in r²SCAN+rVV10 is usually too narrow, so it needn't be nearer the real one than the gap without."], "values": {"sites": {"Rb": {"Vzz_1e21_V_per_m2": -4.15, "asymmetry": 0.0, "isotope": "87Rb", "quadrupole_coupling_size_MHz": 13.4, "highest_NQR_line_MHz": 6.7}, "Li": {"Vzz_1e21_V_per_m2": 0.026, "asymmetry": 0.0, "isotope": "7Li", "quadrupole_coupling_size_MHz": 0.025, "highest_NQR_line_MHz": 0.013}, "Pt": {"Vzz_1e21_V_per_m2": null}, "Cl": {"Vzz_1e21_V_per_m2": 27.3, "asymmetry": 0.15, "Vzz_axis": "towards a neighbouring Pt", "isotope": "35Cl", "quadrupole_coupling_size_MHz": 53.9, "highest_NQR_line_MHz": 27.1}}}, "structure": {"cell": {"a": 6.282, "c": 7.282}, "sites": [["Rb", "1a", 0, 0, 0], ["Li", "1d", "1/3", "2/3", 0.5], ["Pt", "1f", "2/3", "1/3", 0.5], ["Cl", "6l", 0.3725, 0.0227, 0.3151]], "relaxed_in": "r²SCAN+rVV10", "starting_structure": "a calculated one from the Alexandria database"}, "ground_state": {"method": "r²SCAN+rVV10", "program": "dft", "energy_above_hull_meV_per_atom": 74, "magnetic_order": "none"}, "notes_on_the_results": {"notes": ["In 10²¹ V/m², Vzz comes out as +1.17 (asymmetry 0.00) at Pt. That isn't given as a value, since it's what is left of large parts that cancel, on which our codes have disagreed.", "By Löwdin's projections, Cl's p orbital along the axis of Vzz holds 1.52 electrons, and the two across it 1.97 each on average. These counts move charge from anions to cations, so they compare only between sites with like neighbours, and to about 0.03 electron. In our tests such counts followed large changes of a gradient, but not always those of about 10%."]}, "run_times": {"this_property": ["r²SCAN+rVV10 single point with electric field gradients (9 atoms, 180 k-points): 23 s on 4 vCPUs (Intel Xeon).", "r²SCAN+rVV10 single point (9 atoms, 180 k-points): 30 s on 4 vCPUs (Intel Xeon).", "Together these used 3.5 vCPU-minutes."]}}